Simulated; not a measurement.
{"formula": "Tb3Os", "space_group": "Pnma", "property": "orbital make-up of the electronic states", "method": {"name": "r²SCAN, with Löwdin's projections of the states", "program": "our DFT code", "known_error": "In our tests on 61 crystals, our DFT code and VASP agreed within 0.05 eV on a centre and 1 point on a share nine times in ten, but another choice of orbitals often changes a share by 10 to 60% of itself, and typically moves a centre by 0.1 eV, or by 0.3 for an early metal's d and 0.7 for a metal's p."}, "notes": ["Our DFT code projects the states on free atoms' orbitals, made orthogonal by Löwdin's method, and our own script averages over energy, so counts and shares are approximate.", "A shell's centre is the mean energy of the middle 80% of its filled states, over all its element's atoms, and its marks are the means around their 10% and 90% points. Its count includes its share of the bonds, so a formally empty shell has one too.", "Energies are from the Fermi level, and states are counted down to −12 eV, or −17 for Tb 5d. A shell may have gaps between its marks, so its centre is a mean and needn't be a level. Weight in a distant band can pull a mark far out, and the centre too.", "Densities of states are of both spins, and are converged to about 5%, except beside narrow peaks and in dips. Those at the Fermi level are averaged over about 0.1 eV, so beside a steep edge they take in its tail.", "The rest of the states lies in shells that aren't named, such as most elements' outer s, or in no orbital, as between the atoms. Most metals' empty p shells aren't projected on, so their neighbours' counts and shares take in part of that weight.", "The d shell of Tb is wide enough to take in part of the neighbours' states, so its weight in the filled states and at the Fermi level can be too high.", "These states are calculated without spin–orbit coupling, which would split Os 5d.", "The remaining notes are on the crystal's structure and ground state.", "Tb is calculated as trivalent, with its 4f electrons held in the core, so their moment and levels are left out. Its PAW file is pslibrary's, regenerated with an added f projector that was set by agreement with VASP.", "The ground state's values with spin–orbit coupling are our DFT code's without it, plus the changes that VASP finds in r²SCAN, since our DFT code can't add it with our PAW files that hold 4f electrons in the core."], "values": {"filled_shells": {"Tb 5d": {"electrons_per_atom": 2.1, "centre_eV": -1.8, "lower_mark_eV": -3.2, "upper_mark_eV": -0.3}, "Os 5d": {"electrons_per_atom": 7.2, "centre_eV": -2.14, "lower_mark_eV": -2.9, "upper_mark_eV": -1.3}}, "states_at_the_fermi_level_per_eV_per_atom": null, "mean_states_per_eV_per_atom_in_ranges_from_the_fermi_level": {"−1.5 to 0 eV": 0.65, "−0.3 to 0 eV": 0.69, "0 to 0.3 eV": 0.83, "0 to 1.5 eV": 1.06}, "shares_at_the_fermi_level_percent": null, "states_at_the_fermi_level_per_eV_per_atom_of_its_element": null}, "structure": {"cell": {"a": 7.369, "b": 9.093, "c": 6.367}, "sites": [["Tb", "4c", 0.043, 0.25, 0.1301], ["Tb", "8d", 0.1738, 0.0641, 0.67], ["Os", "4c", 0.3851, 0.25, 0.9635]], "relaxed_in": "r²SCAN", "starting_structure": "a calculated one from the Materials Project"}, "ground_state": {"method": "r²SCAN", "program": "our DFT code", "energy_above_hull_meV_per_atom": 0, "magnetic_order_without_4f_moments": null}, "notes_on_the_results": {"notes": ["Within 1.5 eV of the Fermi level the density of states, per eV and atom and averaged over about 0.1 eV, is highest (1.33) at +1.15 eV. Within 1.5 eV of the Fermi level it is lowest (0.47) at −0.90 eV.", "The remaining notes are on the crystal's structure and ground state.", "In r²SCAN the crystal came out without moments, but a metal with much Tb can have a lower state with weak 5d moments, as the element has. Its formation energy, and any height above the hull, would then be slightly too high."]}, "run_times": {"this_property": ["Our DFT code, r²SCAN single point with density of states (16 atoms, 120 k-points, 792-point k-mesh for the density of states): 72 s on 16 vCPUs (AMD EPYC)."]}}